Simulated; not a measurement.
{"material": "amorphous Sc₂O₃", "defect": "interstitial Na", "method": "These results are calculated by density functional theory, in the hybrid HSE06 unless a key names another functional. The film is modelled by 6 periodic cells, with no surface, which were chosen from 11 for a low energy and a wide gap. First the learned potential PET-MAD-S 1.6 quenched them from the melt at about 300 K/ps, with springs to keep hot anions from pairing. r²SCAN then aged each by keeping whichever of over 100 local disturbances lowered it, and r²SCAN+rVV10 relaxed it to zero stress. Plain r²SCAN then relaxed its atoms once more. Each site is a random hollow of a cell. The film only relaxes about the defect, and isn't melted or annealed with it, so an impurity that was there during growth may be bonded otherwise. The search can move the defect by a bond or more, and to another place at each charge. Our plane-wave PAW DFT code relaxed each charge at fixed volume and spin, first in r²SCAN (500 eV) from distorted starts and from the neighbouring charges' structures, and then in HSE06 (450 eV) from the best of those, at Γ. Spin–orbit coupling and zero-point motion are left out. Charged cells have Kumagai and Oba's correction, and vertical levels that of Gake et al., both in our own code, with the film's dielectric constants from perturbation theory in r²SCAN, at Γ in one to three of its cells.", "known_error": "In our tests, mostly on vacancies, H and main-group guests in oxides and nitrides, a site's thermodynamic level in HSE06 moved by 0.05 eV in VASP at the same structures (root mean square), by 0.2 in a cell four times as large, and by 0.2 with 60% more starts, which moved a mean of six sites by 0.1. Most hardly moved, and a few by 1 eV or more. Those starts moved HSE06's vertical levels by 0.4 eV, and formation energies in both HSE06 and r²SCAN by 0.2, apart from two sites in Si₃N₄. Where we compared them, HSE06's gaps of such cells lay from about 1.5 eV under measured ones (SiO₂ and AlN) to about 1 over (Nb₂O₅), so whether a level near an edge is in a real film's gap isn't settled.", "check_against_measurements": "In HSE06, eleven vertical levels in amorphous oxides were 0.9 eV from measured absorption, photoemission and detrapping energies (root mean square), which misses our bar of 0.6, though an absorption also has the attraction that these leave out. The error in a change was 1.2 eV, against 2.1 for predicting none. HSE06's thermodynamic levels in two silicate glasses failed against redox potentials in melts: under 80% of pairs were in order, and changes were worse than predicting none. A melt compensates each charge and these cells don't, and the errors follow the defect's charge, by about 1 eV for each unit.", "definitions": "A level is the Fermi level at which two relaxed charges are equal in energy, whatever barrier lies between them. A vertical level keeps the atoms of its first charge, and has no attraction between electron and hole. Each method's edges are its own highest filled and lowest empty levels of the same cell with nothing added. They can be tail states, and they and the film's own traps can lie on the miscoordinated atoms that a fast quench leaves. U is the level at which a charge gains an electron less that at which it loses one. It is given only at sites where every carrier is on or beside the defect, and the spin on the Na changes in both steps with no bond between anions made or broken, so its mean needn't be the difference of the mean levels. A carrier counts as spread if under about half of it lies in a sphere of 15 atoms' volume. So small a cell can't hold a shallow, hydrogen-like state. A state with no unpaired electron is spin-restricted. Each method has its own state of each charge, which is the lowest that it found, except that one with a spread carrier has to be 0.7 eV lower to count, and one with a carrier trapped elsewhere 0.5 eV. Charges that weren't tried can be lower, as the film itself can trap further carriers. A bond is any contact within 0.45 Å of the covalent radii's sum that no third atom bridges at over 80°. Formation energies have the Fermi level at the method's own valence edge, and exchange atoms with bcc Na. They leave out what the glass itself gained, where undoing the defect shows a gain. If the Na held all the change, its formal valence would be the charge. An atom's spin or share is that in its Voronoi cell.", "charges_tried": ["+1", "0"], "site": "5 of 6", "place_angstrom": [8.45, 3.09, 5.83], "the_host_cells_atoms_by_number_of_bonds_in_r2scan": {"O": {"3": 8, "4": 53, "5": 2}, "Sc": {"5": 11, "6": 26, "7": 5}}, "structure_before_relaxing_made_from_the_r2scan_host": {"lattice_angstrom": [[10.518, -0.123, 0.108], [-0.118, 10.982, 0.083], [0.105, 0.084, 10.846]], "positions_angstrom": {"O1": [6.5, -0.03, 3.46], "O2": [6.84, 2.67, 5.05], "O3": [3.23, 4.29, 2.77], "O4": [3.95, -0.95, 3.33], "O5": [5.04, 7.86, 0.3], "O6": [5.99, 0.11, 6.39], "O7": [1.18, 1.28, 5.27], "O8": [9.23, 2.09, 10.16], "O9": [8.89, 8.97, 6.63], "O10": [5.4, 5.91, -1.46], "O11": [10.9, 10.58, 10.19], "O12": [6.25, -0.32, 0.74], "O13": [9.0, -0.37, 1.39], "O14": [6.27, 8.39, 5.98], "O15": [8.16, 3.49, 7.5], "O16": [5.26, 9.25, 8.31], "O17": [3.16, 1.71, 8.37], "O18": [5.86, 2.42, 2.44], "O19": [6.55, 3.13, 10.33], "O20": [8.63, 0.66, 7.03], "O21": [10.67, 5.75, 2.15], "O22": [0.53, 10.8, 7.45], "O23": [5.48, 3.18, 7.77], "O24": [0.5, 2.74, 8.07], "O25": [7.52, 6.22, 3.82], "O26": [0.6, 2.98, 2.21], "O27": [2.74, 4.35, 7.74], "O28": [1.46, 2.12, 10.8], "O29": [7.48, 7.95, 8.78], "O30": [11.72, 0.1, 1.99], "O31": [9.42, 0.78, 4.06], "O32": [5.35, 4.83, 4.64], "O33": [3.49, 9.95, 0.95], "O34": [5.79, 8.33, 3.07], "O35": [3.35, 1.62, 3.09], "O36": [3.02, 10.1, 9.26], "O37": [5.55, 5.5, 1.45], "O38": [8.7, 8.67, 3.5], "O39": [9.23, 3.96, 4.58], "O40": [8.34, 5.58, 9.3], "O41": [8.46, 2.61, 1.83], "O42": [0.13, 5.57, 7.64], "O43": [3.38, 10.1, 5.92], "O44": [1.27, 3.91, 5.24], "O45": [11.55, 6.57, 4.77], "O46": [8.19, 5.34, 1.13], "O47": [3.52, 7.18, 3.81], "O48": [-0.1, 8.02, 9.47], "O49": [8.73, 6.26, 6.18], "O50": [6.28, 5.56, 6.9], "O51": [2.6, 6.85, 1.38], "O52": [7.87, 8.06, 0.92], "O53": [2.52, 6.78, 9.68], "O54": [5.7, 11.73, 9.17], "O55": [8.25, 10.55, 9.48], "O56": [1.39, 8.05, 7.1], "O57": [3.48, 4.03, 10.62], "O58": [3.83, 2.79, 5.69], "O59": [3.76, 6.68, 6.73], "O60": [0.93, 9.63, 4.45], "O61": [-0.04, 8.36, 1.3], "O62": [3.76, 12.43, 0.53], "O63": [0.44, 4.79, 10.35], "Sc64": [4.93, 9.73, 10.27], "Sc65": [2.27, 8.16, 5.33], "Sc66": [4.77, 0.51, 2.03], "Sc67": [1.0, 6.9, 11.03], "Sc68": [4.08, 6.03, 10.86], "Sc69": [-0.15, 9.83, 2.69], "Sc70": [2.46, 0.13, 4.19], "Sc71": [1.27, 9.39, 8.56], "Sc72": [10.0, 0.84, 8.66], "Sc73": [1.88, 3.52, 9.44], "Sc74": [7.03, 6.83, 10.56], "Sc75": [2.06, 2.59, 6.62], "Sc76": [2.07, 5.88, 3.12], "Sc77": [4.53, 3.13, 3.89], "Sc78": [4.14, 10.96, 7.67], "Sc79": [3.9, 8.4, 2.1], "Sc80": [8.91, 6.89, 2.31], "Sc81": [9.2, 7.08, 8.05], "Sc82": [5.51, 6.31, 3.33], "Sc83": [9.27, 9.21, -0.13], "Sc84": [2.1, 6.3, 7.84], "Sc85": [7.44, 4.71, 5.33], "Sc86": [7.19, 9.55, 2.24], "Sc87": [7.39, 1.07, 10.39], "Sc88": [6.74, 4.52, 8.58], "Sc89": [9.63, 4.0, 8.81], "Sc90": [10.09, -0.31, 5.8], "Sc91": [7.99, 7.82, 5.19], "Sc92": [4.67, 2.43, 9.55], "Sc93": [5.48, 7.33, 7.62], "Sc94": [4.44, 4.57, 6.56], "Sc95": [2.24, 11.23, 10.89], "Sc96": [7.3, 9.84, 7.71], "Sc97": [10.63, 2.53, 4.25], "Sc98": [6.94, 1.9, 6.86], "Sc99": [2.62, 2.8, 1.51], "Sc100": [7.62, 1.66, 3.51], "Sc101": [6.74, 3.82, 1.28], "Sc102": [9.84, 4.16, 1.33], "Sc103": [5.27, 9.84, 4.9], "Sc104": [-0.06, 5.33, 5.59], "Sc105": [-0.33, 1.41, 0.99], "Na106": [8.45, 3.09, 5.83]}}, "gap_in_hse06_ev": 5.32, "gap_in_r2scan_ev": 4.04, "levels": [{"charges": "+1/0", "above_valence_edge_in_hse06_ev": 4.88, "below_conduction_edge_in_hse06_ev": 0.44, "above_valence_edge_in_r2scan_ev": 3.93, "notes_on_hse06": ["Here a carrier lies mainly on the film's atoms beyond the defect's first neighbours at charge 0, in a trap that the film has anyway or that the defect made."]}], "states_in_hse06": [{"charge": "+1", "unpaired_electrons": 0, "lowest_of_the_charges_tried_at_fermi_levels": "below 4.88 eV", "formation_energy_in_r2scan_ev": -2.59, "correction_included_in_hse06_ev": 0.19, "bonds_of_the_added_Na": "O at 2.13, O at 2.18, O at 2.29, O at 2.37, O at 2.59, O at 2.73, O at 2.75 Å", "unpaired_electrons_tried_in_either_method": [0], "starts": {"HSE06": 1, "r²SCAN": 7}, "largest_force_ev_per_angstrom": 0.024, "relaxed_positions_of_atoms_that_moved_over_0.15_angstrom": {"O2": [6.98, 2.7, 5.22], "O15": [8.11, 3.35, 7.76], "O31": [9.41, 0.94, 4.25], "Sc97": [10.76, 2.55, 4.15], "Sc98": [6.77, 1.86, 7.0], "Na106": [9.45, 2.48, 6.34]}}, {"charge": "0", "unpaired_electrons": 1, "carriers": "some trapped elsewhere in the film", "lowest_of_the_charges_tried_at_fermi_levels": "above 4.88 eV", "formation_energy_in_r2scan_ev": 1.34, "bonds_of_the_added_Na": "O at 2.13, O at 2.18, O at 2.28, O at 2.35, O at 2.58, O at 2.75 Å", "atoms_with_most_spin": [{"atom": "Sc82", "spin": 0.31, "from_the_added_atom_angstrom": 6.4, "bonds": "O at 2.03, O at 2.06, O at 2.13, O at 2.14, O at 2.27 Å"}, {"atom": "Sc79", "spin": 0.29, "from_the_added_atom_angstrom": 8.4, "bonds": "O at 2.01, O at 2.11, O at 2.14, O at 2.15, O at 2.18, O at 2.25 Å"}], "other_minima": [{"uncorrected_energy_over_this_in_hse06_ev": 0.07, "unpaired_electrons": 1}], "unpaired_electrons_tried_in_either_method": [1], "starts": {"HSE06": 2, "r²SCAN": 14}, "largest_force_ev_per_angstrom": 0.015, "relaxed_positions_of_atoms_that_moved_over_0.15_angstrom": {"O2": [6.94, 2.7, 5.2], "O15": [8.11, 3.34, 7.76], "O31": [9.4, 0.94, 4.26], "O37": [5.66, 5.48, 1.3], "Sc70": [2.38, 0.16, 3.99], "Sc97": [10.74, 2.56, 4.15], "Sc98": [6.75, 1.86, 7.0], "Na106": [9.43, 2.48, 6.34]}}]}